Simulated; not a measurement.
{"formula": "Pd", "space_group": "Fm-3m", "property": "sound speeds, the Debye temperature, and rough estimates of the thermal conductivity", "method": {"name": "Christoffel's equation for sound, starting from the crystal as relaxed in vdW-DF2", "program": "VASP 6.6.1", "run_in": "vdW-DF2", "by_quantity": ["Debye temperature, longitudinal speed of sound, transverse speed of sound: vdW-DF2, from the elastic constants"], "in_general": "The elastic constants, from strained cells in the ground state's own method, give the speeds and the Debye temperature. Cahill's model gives the conductivity of a glass, and Slack's formula a rough one for the crystal, with no scattering calculated and the anharmonicity guessed from Poisson's ratio. In our test on 51 measured crystals, with r²SCAN's elastic constants, Slack's was typically off by a factor of 2.6, either way. The ground state's own program gives the stresses. Our own scripts fit the elastic constants to them, and apply the published formulas."}, "structure": {"cell": {"a": 4.088}, "sites": [["Pd", "4a", 0, 0, 0]], "relaxed_in": "vdW-DF2", "starting_structure": "a measured one from the Crystallography Open Database"}, "values": {"longitudinal_sound_speed_of_a_polycrystal_in_km/s": 3.93, "shear_sound_speed_of_a_polycrystal_in_km/s": 1.73, "Debye_mean_of_the_sound_speeds_in_km/s": 1.94, "highest_sound_speed_in_any_direction_in_km/s": 4.13, "lowest_sound_speed_in_any_direction_in_km/s": 1.34, "acoustic_impedance_of_a_polycrystal_in_MRayl": 40.6, "Debye_temperature_from_the_elastic_constants_in_K": 224, "least_lattice_thermal_conductivity_at_300_K_by_Cahill's_model_in_W/(m_K)": 0.59, "lattice_thermal_conductivity_at_300_K_by_Slack's_formula_in_W/(m_K)": null}, "notes_on_the_results": {"notes": ["Sound, from the elastic constants by VASP's vdW-DF2: in a polycrystal 3.93 km/s lengthwise and 1.73 in shear, from a bulk modulus of 118 GPa, a shear modulus of 31.0 GPa and a density of 10.34 g/cm³. Its acoustic impedance is 40.6 MRayl.", "The three waves' speeds in km/s are 3.72, 2.06 and 2.06 along a. Over all directions they range from 1.34 to 4.13.", "Debye temperature: 224 K, from a mean speed of 1.94 km/s, which is over the single crystal's directions and weights the slowest waves most.", "Cahill's model gives 0.59 W/(m K) at 300 K for the conductivity that its lattice would have as a glass, which is roughly the least that it could have.", "In vdW-DF2 it is a metal, whose electrons carry and scatter heat, so Slack's estimate is left out."]}, "run_times": {"this_calculation": ["The learned potential PET-OMat, finite-difference Hessian to precondition DFT's relaxation, 3 runs (1 atom): 1 s each on 4 vCPUs (AMD EPYC), summing to 3 s.", "VASP, vdW-DF2 relaxation in a fixed cell for the elastic constants, 3 runs (1 atom, 28×28×28 k-mesh, spin-polarised, 1 step): 32 s to 3.3 min each on 16 vCPUs, summing to 6.7 min.", "Together these used 1.8 vCPU-hours."]}}